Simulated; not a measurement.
{"formula": "ScZrInGa", "space_group": "P4mm", "property": "optical response and colour of a metal", "method": {"name": "r²SCAN", "program": "dft", "known_error": "In our tests on 21 metals, its reflectance near 633 nm missed the measured one by 4 percentage points in the median, but by 19 to 28 in copper, TiN and AuAl₂, and in an earlier test by 38 in VN."}, "notes": ["The spectrum is that of independent particles, without local fields or spin–orbit coupling. The free electrons' damping isn't calculated, but taken as 0.1 eV. The transitions between bands are smeared by 0.1 eV, and their lifetimes, which would smooth peaks and dips, are left out.", "A reflectance is a flat surface's at normal incidence, and the colour is that of its mirror reflection in daylight. They and ε are means over polarisations. The film is free-standing and has that mean ε, and the sunlight is AM1.5G. The sphere is far smaller than the wavelength, and a value for a range is a mean over photon energy.", "These are the figures of the magnetic order that is given, and can change much with that order. The plasma energy and colour can be far off if the moments are false.", "The lowest plasmon is taken as the first energy at which ε₁ rises through zero with an ε₂ under 2, or under 5 if that zero is sharp. The strongest peak of energy loss can lie far higher. Over 8 eV ε₁ often grazes zero, so the plasmon can be many eV wide, and another zero could have counted. Its energy hasn't been tested against measurement.", "The remaining notes are on the crystal's structure and ground state.", "r²SCAN can give a metal moments that are too large, or that the real one lacks, and can choose the wrong order."], "caution": "The crystal's structure or ground state is in some doubt; see the notes after the results.", "structure": {"cell": {"a": 3.087, "c": 8.524}, "sites": [["Sc", "1a", 0, 0, 0], ["Zr", "1a", 0, 0, 0.4568], ["In", "1b", 0.5, 0.5, 0.7285], ["Ga", "1b", 0.5, 0.5, 0.2263]], "relaxed_in": "r²SCAN", "starting_structure": "a calculated one from the Alexandria database"}, "values": {"unscreened_plasma_energy_of_free_electrons_eV": 4.0, "least_unscreened_plasma_energy_over_polarisations_eV": 2.82, "polarisation_of_plasmon_and_onset": "across c", "lowest_plasmon_eV": 14.19, "interband_onset_eV": null, "reflectance_percent": {"450 nm": 49, "550 nm": 50, "633 nm": 50, "650 nm": 49}, "permittivity_at_633_nm": {"ε1": 5.1, "ε2": 19}, "interband_ε2": {"0.5 eV": 48, "0.75 eV": 34, "1 eV": 26, "1.25 eV": 21, "1.5 eV": 18, "2 eV": 19, "3 eV": 16, "5 eV": 11}, "colour_CIELAB": {"L*": 76, "a*": 0, "b*": 1, "C*": 1}, "sunlight_absorbed_by_an_opaque_piece_percent": 46, "daylight_through_a_10_nm_film_percent": 24, "width_of_hyperbolic_range_eV": 0.0, "absorption_of_a_small_sphere_in_water_um2_per_um3": {"400 to 700 nm": 14, "700 to 1350 nm": 6.3}, "mean_interband_ε2_from_800_to_2500_nm": 27}, "ground_state": {"method": "r²SCAN", "program": "dft", "energy_above_hull_meV_per_atom": 93, "magnetic_order": "ferromagnetic", "kind_of_order_is_decided_in_this_method": false}, "notes_on_the_results": {"notes": ["The free electrons' plasma energy is 4.00 eV (4.5 across c and 2.8 along c). The plasmon is given for light polarised across c, where the crystal conducts best. That polarisation's ε₁ first rises through zero at 1.40 eV, but with an ε₂ of 20 that is too damped to count as a plasmon. The lowest zero that is sharp, or has little loss, is the plasmon at 14.19 eV.", "For light polarised across c, the ε₂ of the transitions between bands is already over 1 at 0.3 eV, the lowest energy that is looked at, so no onset is given. A clear window, in which it stays under 1 just above the plasmon, is looked for only where the plasmon lies under 5 eV.", "The absorption of a small sphere of it in water has no strong, clear peak between 0.5 and 5 eV, but rises to 42 μm² per μm³ by 5 eV. The sphere's plasmon needs ε₁ near −3.5 and a small ε₂.", "From 3.24 eV to 5.46 eV, ε₁ is negative for one polarisation and positive for another, and that is the widest of several such stretches. But to count as hyperbolic it has to be larger in size than ε₂ in both, and no such range is 0.05 eV wide. Within that stretch it comes nearest at 5.12 eV, where ε is −6.0 + 11i across c and 2.4 + 9.7i along c.", "The remaining notes are on the crystal's structure and ground state.", "The magnetic order is undecided, since the lowest states are too close to rank with confidence."]}, "run_times": {"this_property": ["r²SCAN single point with independent-particle optics (4 atoms, 3,200 k-points, 60 bands, k·p interpolation between the k-points, spin-polarised): 3.8 min on 4 vCPUs (AMD EPYC)."]}}